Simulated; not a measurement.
{"formula": "Y2MgSnO6", "space_group": "R3", "property": "Mössbauer parameters", "of": {"nucleus": "119Sn"}, "method": {"name": "r²SCAN", "program": "dft", "known_error": "In our tests its isomer shifts missed 27 measured ones by 0.12 mm/s on average, and its splittings were typically a quarter off, and too large for tin(II)."}, "notes": ["The parameters are for atoms at rest. Velocities are for the γ ray of 23.87 keV. The splitting has the sign of eQVzz, for the excited level's tabulated quadrupole moment Q of −132 mb (Stone, IAEA, INDC(NDS)-0833, 2021).", "The isomer shift is against CaSnO₃ or SnO₂, from the density at the nucleus by a straight line that is fitted to the measured shifts of 27 sites. How well it ranks similar crystals hasn't been tested.", "Spin–orbit coupling is left out, which can move the gradients at and beside Sn. In our tests it moved some heavy elements' by next to nothing, and Bi's in Bi₂Se₃ by over half.", "The remaining notes are on the crystal's structure and ground state.", "The gap in r²SCAN is typically 20 to 30% too narrow, by our tests."], "values": {"sites": {"Sn": {"isomer_shift_mm_per_s": 0.14, "quadrupole_splitting_mm_per_s": -0.14, "Vzz_1e21_V_per_m2": 1.71, "asymmetry": 0, "Vzz_axis": "along c"}}}, "structure": {"cell": {"a": 5.532, "c": 14.169}, "sites": [["Y", "3a", 0, 0, 0], ["Y", "3a", 0, 0, 0.5001], ["Mg", "3a", 0, 0, 0.2222], ["Sn", "3a", 0, 0, 0.7188], ["O", "9b", 0.0628, 0.3497, 0.7886], ["O", "9b", 0.0645, 0.7068, 0.2894]], "relaxed_in": "r²SCAN", "starting_structure": "a calculated one from the Alexandria database"}, "ground_state": {"method": "r²SCAN", "program": "dft", "energy_above_hull_meV_per_atom": 67, "magnetic_order": "none"}, "notes_on_the_results": {"notes": ["By Löwdin's projections, Sn's valence shell holds 0.80 s and 1.54 p electrons, of which the p orbital along the axis of Vzz holds 0.51 electrons, and the two across it 0.51 each on average. These counts move charge from anions to cations, so they compare only between sites with like neighbours, and to about 0.03 electron. In our tests an imbalance of under 0.2 electron followed the gradient poorly. In a few test crystals an s electron was worth about +3.6 mm/s of shift, and a p electron −0.4."]}, "run_times": {"this_property": ["r²SCAN single point with electric field gradients (10 atoms, 7×7×7 k-mesh): 10 s on 4 vCPUs (AMD EPYC).", "r²SCAN single point (10 atoms, 7×7×7 k-mesh): 15 s on 4 vCPUs (AMD EPYC).", "Together these used 1.7 vCPU-minutes."]}}